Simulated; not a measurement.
{"formula": "RbBr", "space_group": "Fm-3m", "property": "the band gap in the modified Becke–Johnson potential, a semilocal stand-in for a hybrid", "method": {"name": "the mBJ potential, starting from the crystal as relaxed in r²SCAN+rVV10", "program": "VASP 6.6.1", "run_in": "mBJ", "in_general": "Tran and Blaha's potential (2009) is made for gaps. It is self-consistent on the ground state's structure and magnetic order, without spin–orbit coupling. In our tests against measured gaps, it erred by 0.2 eV without bias for 29 common s–p semiconductors, where r²SCAN was 0.55 too low. mBJ averaged 0.7 too low for wide-gap insulators, 0.4 for empty d shells and 1.3 for copper(I). Open d shells can be far off. VASP gives the potential and its levels, and our own scripts find the band edges.", "caveats": ["The authors of mBJ fitted its two parameters to the measured band gaps of 23 solids, and this crystal may have been among them."]}, "structure": {"cell": {"a": 6.847}, "sites": [["Rb", "4a", 0, 0, 0], ["Br", "4b", 0.5, 0.5, 0.5]], "relaxed_in": "r²SCAN+rVV10", "starting_structure": "a measured one from the Crystallography Open Database"}, "values": {"band_gap_in_mBJ_in_eV": 7.35, "excess_of_the_least_direct_gap_over_the_band_gap_in_mBJ_in_eV": 0}, "notes_on_the_results": {"notes": ["Band gap in mBJ, by VASP, on the structure that r²SCAN+rVV10 gave: 7.35 eV, direct, at Γ.", "The potential's strength c, which follows from the cell's mean of |∇ρ|/ρ, is 1.37. Becke and Johnson's own potential has c = 1.", "Band gap in r²SCAN+rVV10 itself, by our DFT code in the ground state: 4.86 eV, direct, at Γ."]}, "run_times": {"this_calculation": ["VASP, mBJ ground state and band-edge search (2 atoms, 5×5×5 k-mesh): 46 s on 16 vCPUs (AMD EPYC)."]}}